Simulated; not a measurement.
{"formula": "AgBi2IrO8", "space_group": "Cmmm", "property": "electric field gradients and quadrupole couplings", "method": {"name": "r²SCAN", "program": "dft", "known_error": "These runs use the DFT code's usual PAW data, as the ground state did."}, "notes": ["Spin–orbit coupling is left out, which can move the gradients at and beside Bi and Ir. In our tests it moved some heavy elements' by next to nothing, and Bi's in Bi₂Se₃ by over half.", "The gradients are those of the magnetic state, whose order, uneven filling of the orbitals or slight distortion can give a site a gradient or an asymmetry that the structure's symmetry forbids. Where it makes a site's atoms differ, the largest is given. An NQR line leaves out the hyperfine field of that order, which would split it.", "The gradient at Ir depends on how its open d shell is filled, which spin–orbit coupling, left out here, can change. In our tests on four salts of Fe with nearly degenerate d orbitals, the splittings were mostly 1.6 to 3 times too large.", "The remaining notes are on the crystal's structure and ground state.", "Without a U, r²SCAN can turn an insulating oxide or halide with moments into a metal.", "The magnetic orders were compared without spin–orbit coupling, which is strong on Ir, and can change which is lowest.", "r²SCAN can give a metal moments that are too large, or that the real one lacks, and can choose the wrong order."], "caution": "Some of these results are doubtful; see the notes after them.", "structure": {"cell": {"a": 6.686, "b": 6.83, "c": 6.978}, "sites": [["Ag", "2a", 0, 0, 0], ["Bi", "4l", 0, 0.5, 0.251], ["Ir", "2d", 0, 0, 0.5], ["O", "4g", 0.3037, 0, 0], ["O", "4h", 0.2876, 0, 0.5], ["O", "8n", 0, 0.182, 0.2853]], "relaxed_in": "r²SCAN", "starting_structure": "a calculated one from the Alexandria database"}, "values": {"sites": {"Ag": {"Vzz_1e21_V_per_m2": 7.2, "asymmetry": 0.96}, "Bi": {"Vzz_1e21_V_per_m2": 18.9, "asymmetry": 0.09, "Vzz_axis": "along a", "isotope": "209Bi", "quadrupole_coupling_size_MHz": 192, "highest_NQR_line_MHz": 32.0}, "Ir": {"Vzz_1e21_V_per_m2": -12.9, "asymmetry": 0.64, "isotope": "191Ir", "quadrupole_coupling_size_MHz": 254, "highest_NQR_line_MHz": 136}, "O1": {"Vzz_1e21_V_per_m2": -13.9, "asymmetry": 0.19, "isotope": "17O", "quadrupole_coupling_size_MHz": 8.58, "highest_NQR_line_MHz": 2.56}, "O2": {"Vzz_1e21_V_per_m2": -10.9, "asymmetry": 0.14, "isotope": "17O", "quadrupole_coupling_size_MHz": 6.76, "highest_NQR_line_MHz": 2.02}, "O3": {"Vzz_1e21_V_per_m2": -9.31, "asymmetry": 0.8, "isotope": "17O", "quadrupole_coupling_size_MHz": 5.76, "highest_NQR_line_MHz": 1.58}}}, "ground_state": {"method": "r²SCAN", "program": "dft", "energy_above_hull_meV_per_atom": 66, "magnetic_order": "antiferromagnetic"}, "notes_on_the_results": {"notes": ["The gradients are for atoms at rest. Vzz is the tensor's principal value of largest size. A coupling is the size of eQVzz/h, for the isotope's tabulated quadrupole moment Q (Stone, IAEA, INDC(NDS)-0833, 2021, and for Bi arXiv:2503.19488). A site's number counts its element's sites in the structure's order.", "By Löwdin's projections in the DFT code, Bi's p orbital along the axis of Vzz holds 0.51 electrons, and the two across it 0.54 each on average. These counts move charge from anions to cations, so they compare only between sites with like neighbours, and to about 0.03 electron. In our tests an imbalance of under 0.2 electron followed the gradient poorly.", "The gradient at Ir is less sure than the known error says.", "At Ag, Ir, O1, O2 and O3, a coarser mesh of k-points may change the gradient by up to a quarter, or by 0.04 × 10²¹ V/m² where it is small.", "Where the asymmetry is near 1, Vzz's sign and axis say little.", "The remaining notes are on the crystal's structure and ground state.", "The crystal's relaxation began in space group P2/m with 12 atoms in the primitive cell, and ended within 0.03 Å of the higher symmetry of space group Cmmm."]}, "run_times": {"this_property": ["r²SCAN single point with electric field gradients (24 atoms, 600 k-points, spin-polarised): 2.3 min on 16 vCPUs (Intel Xeon).", "r²SCAN single point with electric field gradients on a coarser k-mesh as a check (24 atoms, 288 k-points, spin-polarised): 2.8 min on 16 vCPUs (Intel Xeon).", "r²SCAN single point (24 atoms, 288 k-points, spin-polarised): 57 s on 16 vCPUs (AMD EPYC).", "Together these used 97 vCPU-minutes."]}}